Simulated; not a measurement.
{"formula": "C16H12O2S2", "space_group": "P2_1/c", "property": "refractive index and optical absorption", "method": {"name": "r²SCAN+rVV10 by independent particles, moved to HSE06's gap, without excitons, local fields, phonons or spin–orbit coupling", "program": "dft", "known_error": "In our tests on three crystals of molecules or rare-gas atoms the refractive index was 6 to 9% too high, partly because their relaxed cells are denser than the measured ones."}, "notes": ["Local fields, which are strong in a molecule or a molecular ion, would lower the index most along its bonds, and can halve the birefringence, though they hardly changed a carbonate's.", "The onsets rest on HSE06's gap, which is too narrow in such crystals, and leave out excitons, which lower a real edge and so take back much of that error, or reverse it. In our two tests, that gap lay 0.3 and 0.4 eV above the measured edge of absorption.", "The remaining notes are on the crystal's structure and ground state.", "In a crystal of molecules, the gap in r²SCAN+rVV10 was typically 35 to 45% narrower than by G₀W₀ in our tests."], "structure": {"cell": {"a": 8.141, "b": 10.482, "c": 7.612, "beta": 97.16}, "sites": [["C", "4e", 0.0086, 0.0655, 0.4962], ["C", "4e", 0.1264, 0.6355, 0.9497], ["C", "4e", 0.1507, 0.7323, 0.4392], ["C", "4e", 0.224, 0.0286, 0.9217], ["C", "4e", 0.2485, 0.5504, 0.9027], ["C", "4e", 0.2961, 0.6885, 0.3829], ["C", "4e", 0.3937, 0.5956, 0.8454], ["C", "4e", 0.4163, 0.7258, 0.8362], ["H", "4e", 0.0576, 0.6675, 0.4766], ["H", "4e", 0.1044, 0.0238, 0.8384], ["H", "4e", 0.2065, 0.0156, 0.0607], ["H", "4e", 0.2813, 0.1208, 0.9046], ["H", "4e", 0.4867, 0.5307, 0.8074], ["H", "4e", 0.4723, 0.2353, 0.2078], ["O", "4e", 0.3357, 0.5636, 0.3686], ["S", "4e", 0.194, 0.1097, 0.4251]], "relaxed_in": "r²SCAN+rVV10", "starting_structure": "a measured one from the Crystallography Open Database"}, "values": {"refractive_index_at_long_wavelengths": 1.95, "electronic_permittivity": 3.81, "refractive_index_at_589_nm": 2.06, "refractive_index_at_589_nm_by_polarisation": {"at 26° from c": 1.57, "at 19° from a": 2.25, "along b": 2.29}, "birefringence_at_long_wavelengths": 0.584, "birefringence_at_589_nm": 0.713, "abbe_number": 9.9, "onset_of_direct_absorption_at_1_per_μm_eV": 3.42, "onset_above_band_gap_eV": 0.0, "onset_of_direct_absorption_at_10_per_μm_eV": 3.49, "direct_absorption_at_589_nm_per_μm": 0, "efficiency_of_an_ideal_solar_cell_0.5_μm_thick_by_direct_absorption_percent": 1.6}, "ground_state": {"method": "r²SCAN+rVV10", "program": "dft", "energy_above_hull_meV_per_atom": 199, "magnetic_order": "none"}, "notes_on_the_results": {"notes": ["Every transition is moved up by 0.66 eV, which makes the least direct gap 3.42 eV, as in HSE06. That is also its band gap, to within 0.02 eV.", "The transition across r²SCAN+rVV10's least direct gap, at Γ, is weak: its Kane energy 2|p|²/m is 0.95 eV, as a mean over polarisations. That is summed over the 2 transitions within about 0.03 eV of the lowest. The first transition at that point whose mean Kane energy is 1 eV or more lies 0.28 eV higher. But absorption is strong just above that gap, so the transition across the least direct gap doesn't describe the edge.", "Some polarisation reaches 1 per μm at 3.42 eV, and at 4.04 eV all of them do, a spread of 0.62 eV. The first polarisation lies at 19° from a and the last at 25° from c, 89° apart.", "Up to 10 eV, the mean ε₂, smoothed by 0.1 eV, has 5 peaks, of which the lowest in energy and the most prominent are 10 at 3.8 eV, 4.4 at 5.1 eV, 3.3 at 6.3 eV and 2.4 at 9.8 eV.", "The remaining notes are on the crystal's structure and ground state.", "Its volume ends 5% smaller than in the measured structure from which it began. The calculation leaves out thermal and zero-point expansion."]}, "run_times": {"this_property": ["HSE06 single point with band energies (64 atoms, 20 k-points, bands at 6 k-points): 44 s on 32 vCPUs (Intel Xeon).", "r²SCAN+rVV10 single point with independent-particle optics (64 atoms, 36 k-points, 255 bands, k·p interpolation between the k-points): 27 s on 16 vCPUs (AMD EPYC).", "r²SCAN+rVV10 single point with independent-particle optics (64 atoms, 36 k-points, 1 k-point for the optics, 90 empty bands): 26 s on 16 vCPUs (AMD EPYC).", "Together these used 38 vCPU-minutes."]}}